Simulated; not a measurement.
{"formula": "SrMg2Cu4", "space_group": "I4/mcm", "property": "relaxed structure and formation energy", "method": {"name": "r²SCAN", "program": "dft", "known_error": "On alloys and other crystals with few anions or none in our tests, it missed measured formation enthalpies by 0.05 eV per atom and volumes by 1.5% on average. Its competing phases and elements may have used any of our builds. Put on one zero, their energies agreed within 0.13 meV per atom in nine of ten, but about one magnetic run in fifty ended in another state."}, "notes": ["A learned potential took the relaxation's first steps, and DFT finished it. No distortion of lower symmetry was looked for, except any that an order of spins or orbitals brings, so the crystal may be unstable against one.", "The hull is built from a list of measured and predicted phases of these elements, in the same method. Most of those were relaxed by a learned potential and then loosely by DFT, which in a few left the potential's cell as it was.", "In our tests the cohesive energies of 22 transition metals missed by 0.4 eV per atom on average, and a compound carries its elements' errors in proportion.", "The states at the Fermi level are averaged over about 0.1 eV.", "The formation energy is relative to fcc Sr (ferromagnetic in r²SCAN, unlike the real metal; the moments lower that metal by about 8 meV per Sr atom), hcp Mg and fcc Cu.", "Our list of phases has no other structure of this formula, so none was compared."], "structure": {"cell": {"a": 8.028, "c": 8.01}, "sites": [["Sr", "4a", 0, 0, 0.25], ["Mg", "8h", 0.1727, 0.6727, 0], ["Cu", "16l", 0.1208, 0.6208, 0.345]], "relaxed_in": "r²SCAN", "before_relaxation": {"source": "a calculated one from the Alexandria database", "space_group": "I4/mcm", "cell": {"a": 8.12, "c": 8}, "sites": [["Sr", "4a", 0, 0, 0.25], ["Mg", "8h", 0.1687, 0.6687, 0], ["Cu", "16l", 0.1257, 0.6257, 0.3419]]}}, "values": {"formation_energy_eV_per_atom": -0.052, "energy_above_hull_meV_per_atom": 61, "cohesive_energy_eV_per_atom": 3.02, "band_gap_eV": 0.0, "states_at_fermi_level_per_eV_per_atom": 0.44, "unenhanced_sommerfeld_coefficient_mJ_per_K2_per_mol_of_atoms": 1.04, "density_g_per_cm3": 5.02, "volume_Å3_per_atom": 18.44, "magnetic_order": "none", "dimensions_of_bonding": 3, "is_polar": false, "nearest_neighbours_Å": {"Cu–Cu": 2.47, "Mg–Cu": 2.65, "Sr–Cu": 3.28}, "neighbours": {"Sr": "8 Cu at 3.28 Å, 8 Mg at 3.58 Å and 2 Sr at 4.01 Å", "Mg": "8 Cu (2 at 2.65, 4 at 2.70 and 2 at 2.83 Å) and 4 Sr at 3.58 Å", "Cu": "4 Cu (2 at 2.47, 1 at 2.48 and 1 at 2.74 Å), 4 Mg (1 at 2.65, 2 at 2.70 and 1 at 2.83 Å) and 2 Sr at 3.28 Å"}, "shortest_distances_of_other_pairs_Å": {"Mg–Mg": 3.92}, "lowest_mixture_of_other_formulas": [{"formula": "MgCu2", "space_group": "Fd-3m", "share_of_atoms": 0.686, "formation_energy_eV_per_atom": -0.126, "structure_is_from": "the Materials Project"}, {"formula": "SrCu", "space_group": "P6_3/mmc", "share_of_atoms": 0.229, "formation_energy_eV_per_atom": -0.076, "structure_is_from": "the Materials Project"}, {"formula": "SrMg2", "space_group": "P6_3/mmc", "share_of_atoms": 0.086, "formation_energy_eV_per_atom": -0.111, "structure_is_from": "the Materials Project"}], "energy_above_that_mixture_meV_per_atom": 61}, "notes_on_the_results": {"notes": ["The relaxed crystal is itself among the listed phases, one from Alexandria.", "No lower state came from starting with parallel spins."]}, "run_times": {"relaxation_and_ground_state": ["The learned potential PET-MAD, first guess at the structure, which DFT may not use (14 atoms): 10 s on 4 vCPUs (Intel Xeon).", "r²SCAN single point, 5 runs (14 atoms): from 19 s (32 k-points, spin-polarised) to 36 s (5×5×5 k-mesh, spin-polarised, light settings) on 4 vCPUs (Intel Xeon), summing to 2.2 min.", "r²SCAN relaxation (14 atoms, 192 k-points, 5 steps): 9 s on 16 vCPUs (AMD EPYC).", "r²SCAN single point with band energies (14 atoms, 192 k-points, bands at 84 k-points): 12 s on 16 vCPUs (AMD EPYC).", "Together these used 15 vCPU-minutes."]}}